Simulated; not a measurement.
{"material": "amorphous Zr₀.₇B₀.₃O₁.₃₅N₀.₃₄ on 4H-SiC", "family": "amorphous insulators on GaN and silicon carbide", "design": {"channel": "4H-SiC", "host": "Zr", "guest": "B", "share": 0.3, "nitrogen": 0.2}, "what": "one cell of amorphous Zr₀.₇B₀.₃O₁.₃₅N₀.₃₄", "formula": "Zr28B12N14O53", "method": "Quenched from the melt with the learned potential PET-MAD, which also gave the vibrations, and relaxed with its cell in r²SCAN (our DFT code). The gap with vibrations is from one snapshot, so its difference from the gap at rest is noisy. A gap is at Γ. It passes over one filled level for every 20 anions, and up to as many empty ones that are spread over fewer than ten atoms. The optical permittivity is from r²SCAN in VASP.", "check_against_measurements": {"summary": "Barriers for holes were compared with 18 photoemission values from three groups, mostly of simple oxides on GaN. A change of insulator within one group's values was 0.63 eV off, against 1.03 eV for predicting no change, but among the metal oxides alone it was hardly better than predicting no change. Barriers for electrons failed the same check (1.6 eV off, no better than no change), and oxynitrides, the interface's own dipole and the other properties are unchecked.", "properties": {"barrier for holes": {"bar": "missed, with an error in a change of 0.63 eV, where 0.5 was allowed and predicting no change gives 1.03", "least_change_taken_as_resolved": "0.65 eV"}}, "failed": {"barrier for electrons": "an error in a change of 1.63 eV, against a bar of 0.50 and 1.60 for predicting no change"}}, "known_limit": "Against 12 measured cases on GaN and SiC, ten of this method's conduction edges were within about 0.8 eV, as often high as low. MgO's was about 3 eV too low, and that of an oxide of Al and Ti 1.5 eV too high. So a change in the barrier for electrons between insulators was no better than predicting none.", "caveats": ["By our own rule, a cell is partly crystallised if its cations' strongest Bragg peak is over half a perfect crystal's. Glassy ones have 0.15 to 0.4 of it, and some lie between.", "The hybrid's gaps of these glasses can miss those of real films by about 2 eV either way. Silica's is 9.9 eV against a measured 8.9 (Afanas'ev and Stesmans, 2000), and MgO's barriers on GaN are 2.3 eV for holes and 0.1 for electrons, against a measured 1.2 and 2.8 (Supardan and colleagues, 2019)."], "quench_ps": 14.1, "partly_crystallised": false, "density_g_cm3": 4.461, "optical_permittivity_zz": 4.31, "gap_ev": {"r2scan": 3.43, "hse06": 4.289, "dielectric_dependent_pbe0": 4.895, "dielectric_dependent_pbe0_with_vibrations": 4.801}, "cations": {"B": {"anions_around": 3.0, "median_bond_angstrom": 1.383}, "Zr": {"anions_around": 6.393, "median_bond_angstrom": 2.162}}, "largest_force_left_ev_angstrom": 0.04, "structure_from_learned_potential": {"lattice_angstrom": [[11.202, 0.0, 0.0], [0.0, 11.202, 0.0], [0.0, 0.0, 11.202]], "sites_fractional": [["O", 0.5905, 0.8373, 0.2559], ["O", 0.109, 0.3577, 0.1986], ["O", 0.7305, 0.595, 0.5159], ["O", 0.4688, 0.0487, 0.3911], ["N", 0.3889, 0.6021, 0.6069], ["O", 0.7863, 0.5374, 0.9634], ["Zr", 0.4521, 0.846, 0.9167], ["Zr", 0.2011, 0.6372, 0.9568], ["Zr", 0.2156, 0.8643, 0.1667], ["O", 0.2924, 0.3912, 0.285], ["Zr", 0.1207, 0.3647, 0.9973], ["O", 0.2022, 0.207, 0.0379], ["N", 0.0916, 0.9999, 0.4765], ["Zr", 0.7266, 0.5129, 0.1336], ["Zr", 0.4045, 0.333, 0.4213], ["O", 0.4011, 0.2471, 0.8413], ["B", 0.4999, 0.3016, 0.8929], ["Zr", 0.3099, 0.261, 0.6859], ["O", 0.2411, 0.0368, 0.8629], ["O", 0.5508, 0.4156, 0.1244], ["B", 0.129, 0.9957, 0.8511], ["B", 0.4627, 0.5983, 0.5034], ["Zr", 0.98, 0.9627, 0.3271], ["O", 0.9533, 0.2566, 0.0896], ["N", 0.7611, 0.3165, 0.1633], ["N", 0.0209, 0.0535, 0.8868], ["Zr", 0.9061, 0.9287, 0.7949], ["O", 0.9583, 0.6432, 0.4594], ["O", 0.1149, 0.631, 0.8023], ["N", 0.1693, 0.5934, 0.5592], ["B", 0.057, 0.3384, 0.7653], ["O", 0.031, 0.3192, 0.6471], ["O", 0.4603, 0.5158, 0.4138], ["O", 0.558, 0.2256, 0.9705], ["Zr", 0.7294, 0.8639, 0.1334], ["N", 0.2708, 0.4703, 0.0131], ["B", 0.7484, 0.5277, 0.4158], ["N", 0.3631, 0.9315, 0.0615], ["O", 0.0101, 0.8337, 0.6029], ["B", 0.2798, 0.5343, 0.5866], ["N", 0.6208, 0.0527, 0.1335], ["O", 0.7953, 0.1784, 0.9866], ["O", 0.05, 0.3555, 0.4215], ["Zr", 0.8494, 0.7055, 0.5901], ["Zr", 0.923, 0.5733, 0.8595], ["B", 0.5414, 0.0126, 0.4819], ["B", 0.0188, 0.9558, 0.5727], ["O", 0.8789, 0.745, 0.7912], ["O", 0.8601, 0.9766, 0.1905], ["O", 0.4739, 0.971, 0.5766], ["Zr", 0.2271, 0.1721, 0.2214], ["O", 0.6616, 0.0086, 0.466], ["Zr", 0.1983, 0.7069, 0.3954], ["Zr", 0.0066, 0.4906, 0.5315], ["O", 0.5692, 0.8229, 0.7541], ["O", 0.5179, 0.4193, 0.8778], ["O", 0.1029, 0.885, 0.7998], ["O", 0.2767, 0.9983, 0.2957], ["N", 0.0763, 0.8001, 0.2951], ["O", 0.3294, 0.7976, 0.7691], ["O", 0.8324, 0.4345, 0.4181], ["O", 0.9552, 0.0361, 0.6391], ["Zr", 0.0034, 0.6601, 0.1748], ["B", 0.8277, 0.2587, 0.0726], ["O", 0.094, 0.0278, 0.1678], ["O", 0.1697, 0.3181, 0.81], ["O", 0.385, 0.6784, 0.9625], ["O", 0.4355, 0.2336, 0.5673], ["Zr", 0.6542, 0.0527, 0.9488], ["O", 0.7161, 0.9805, 0.7788], ["B", 0.667, 0.8876, 0.7144], ["Zr", 0.438, 0.7916, 0.6209], ["O", 0.5212, 0.7057, 0.4743], ["O", 0.6851, 0.558, 0.3133], ["Zr", 0.3587, 0.1107, 0.9776], ["O", 0.615, 0.8593, 0.9908], ["N", 0.2713, 0.8318, 0.5312], ["O", 0.5687, 0.6313, 0.1176], ["O", 0.8325, 0.7172, 0.146], ["Zr", 0.4495, 0.5146, 0.0135], ["O", 0.9832, 0.3878, 0.8498], ["N", 0.3974, 0.1615, 0.1635], ["Zr", 0.5102, 0.6766, 0.2828], ["O", 0.2361, 0.1983, 0.4083], ["Zr", 0.0681, 0.1892, 0.5059], ["O", 0.1447, 0.5536, 0.2798], ["O", 0.9043, 0.502, 0.2012], ["O", 0.9649, 0.159, 0.3507], ["O", 0.8269, 0.9469, 0.9713], ["O", 0.0387, 0.5429, 0.0128], ["Zr", 0.5792, 0.2429, 0.1735], ["Zr", 0.1704, 0.7597, 0.6807], ["Zr", 0.9514, 0.0663, 0.0471], ["B", 0.1849, 0.4391, 0.2576], ["O", 0.5478, 0.2836, 0.3416], ["B", 0.745, 0.924, 0.502], ["N", 0.7311, 0.8543, 0.608], ["O", 0.2166, 0.127, 0.6216], ["O", 0.9095, 0.5464, 0.6762], ["O", 0.8413, 0.8999, 0.4297], ["O", 0.2858, 0.4095, 0.5798], ["Zr", 0.2921, 0.0156, 0.4823], ["Zr", 0.4683, 0.9823, 0.2136], ["O", 0.4889, 0.023, 0.8752], ["Zr", 0.926, 0.3407, 0.2786], ["N", 0.116, 0.7583, 0.059], ["N", 0.3357, 0.7428, 0.2707]]}, "structure_after_r2scan": {"lattice_angstrom": [[11.029, -0.11, 0.306], [-0.11, 11.001, 0.27], [0.306, 0.27, 11.455]], "sites_fractional": [["O", 0.5927, 0.8385, 0.2583], ["O", 0.1154, 0.3561, 0.202], ["O", 0.7277, 0.5868, 0.5099], ["O", 0.4733, 0.037, 0.3805], ["N", 0.383, 0.5928, 0.6167], ["O", 0.7842, 0.5307, 0.9701], ["Zr", 0.4529, 0.8592, 0.9146], ["Zr", 0.214, 0.6461, 0.9419], ["Zr", 0.2146, 0.8654, 0.1619], ["O", 0.2994, 0.3996, 0.2807], ["Zr", 0.124, 0.3679, 0.9913], ["O", 0.2075, 0.2092, 0.0358], ["N", 0.0841, 0.9885, 0.4713], ["Zr", 0.7313, 0.5163, 0.1392], ["Zr", 0.3852, 0.3292, 0.4254], ["O", 0.4201, 0.2692, 0.8264], ["B", 0.5109, 0.3211, 0.8868], ["Zr", 0.3046, 0.2268, 0.6988], ["O", 0.2607, 0.073, 0.8318], ["O", 0.5542, 0.4185, 0.1279], ["B", 0.1474, 0.0171, 0.8322], ["B", 0.4539, 0.597, 0.5097], ["Zr", 0.9781, 0.9583, 0.3236], ["O", 0.961, 0.2596, 0.0926], ["N", 0.7636, 0.3123, 0.1712], ["N", 0.0379, 0.0539, 0.8916], ["Zr", 0.9177, 0.9331, 0.804], ["O", 0.97, 0.6428, 0.4548], ["O", 0.1187, 0.6198, 0.799], ["N", 0.1684, 0.5738, 0.5558], ["B", 0.0526, 0.336, 0.7681], ["O", 0.0196, 0.3179, 0.6562], ["O", 0.4445, 0.5193, 0.4198], ["O", 0.5572, 0.2387, 0.9689], ["Zr", 0.727, 0.8578, 0.1265], ["N", 0.2781, 0.474, 0.0013], ["B", 0.7415, 0.5172, 0.414], ["N", 0.3591, 0.9495, 0.055], ["O", 0.9936, 0.8314, 0.6185], ["B", 0.2774, 0.5175, 0.5942], ["N", 0.6179, 0.0536, 0.1254], ["O", 0.8045, 0.1904, 0.9899], ["O", 0.0406, 0.3523, 0.4296], ["Zr", 0.8411, 0.707, 0.5672], ["Zr", 0.9254, 0.5757, 0.8634], ["B", 0.5432, 0.0039, 0.471], ["B", 0.0088, 0.952, 0.5715], ["O", 0.9043, 0.7575, 0.8414], ["O", 0.8597, 0.967, 0.1907], ["O", 0.4739, 0.9612, 0.568], ["Zr", 0.2236, 0.1729, 0.2199], ["O", 0.6669, 0.0053, 0.4571], ["Zr", 0.19, 0.7034, 0.3959], ["Zr", 0.0, 0.4838, 0.5406], ["O", 0.56, 0.8283, 0.7593], ["O", 0.5335, 0.4419, 0.8815], ["O", 0.1233, 0.913, 0.7721], ["O", 0.2732, 0.9986, 0.2962], ["N", 0.073, 0.7957, 0.2879], ["O", 0.318, 0.7782, 0.78], ["O", 0.8222, 0.4226, 0.4184], ["O", 0.947, 0.0398, 0.6317], ["Zr", 0.0075, 0.6583, 0.169], ["B", 0.8336, 0.2638, 0.0783], ["O", 0.0935, 0.0292, 0.1681], ["O", 0.1667, 0.3118, 0.8053], ["O", 0.3954, 0.6898, 0.9778], ["O", 0.4028, 0.1907, 0.5527], ["Zr", 0.6621, 0.0643, 0.9489], ["O", 0.7249, 0.9731, 0.7832], ["B", 0.6671, 0.889, 0.7192], ["Zr", 0.4348, 0.7824, 0.6278], ["O", 0.5168, 0.7067, 0.4774], ["O", 0.6792, 0.5513, 0.3171], ["Zr", 0.373, 0.1302, 0.9798], ["O", 0.6098, 0.8634, 0.9921], ["N", 0.2693, 0.8244, 0.5358], ["O", 0.5758, 0.6384, 0.1276], ["O", 0.8325, 0.7103, 0.1396], ["Zr", 0.4583, 0.5228, 0.0186], ["O", 0.982, 0.3881, 0.8535], ["N", 0.3978, 0.1658, 0.1607], ["Zr", 0.5081, 0.6727, 0.2897], ["O", 0.229, 0.1983, 0.402], ["Zr", 0.0556, 0.1804, 0.5111], ["O", 0.1466, 0.5557, 0.2745], ["O", 0.9082, 0.4993, 0.2039], ["O", 0.9618, 0.1533, 0.3492], ["O", 0.8277, 0.9585, 0.9749], ["O", 0.0436, 0.5451, 0.0098], ["Zr", 0.5759, 0.2452, 0.182], ["Zr", 0.1601, 0.7593, 0.6805], ["Zr", 0.9557, 0.0698, 0.0479], ["B", 0.189, 0.4413, 0.2543], ["O", 0.5349, 0.2846, 0.3454], ["B", 0.7407, 0.917, 0.5025], ["N", 0.7223, 0.8524, 0.6117], ["O", 0.1895, 0.1193, 0.6165], ["O", 0.9025, 0.5702, 0.6795], ["O", 0.8383, 0.8765, 0.4337], ["O", 0.2935, 0.3911, 0.5907], ["Zr", 0.2912, 0.0204, 0.4804], ["Zr", 0.4628, 0.9738, 0.2114], ["O", 0.5, 0.039, 0.8722], ["Zr", 0.9253, 0.3343, 0.2839], ["N", 0.1295, 0.7596, 0.0527], ["N", 0.3375, 0.7518, 0.2716]]}, "run_times": ["r²SCAN and HSE06 on the channel's crystal in our DFT code (8 atoms): 8 s on 16 vCPUs (Intel Xeon).", "melt, quench and vibrations of the glass with PET-MAD, 6 runs (107 atoms): 848 to 1,834 s each on 4 vCPUs (AMD EPYC, Intel Xeon).", "r²SCAN relaxation of the glass in our DFT code, 6 runs (107 atoms): 286 to 743 s each on 16 vCPUs (Intel Xeon).", "levels of the glass in our DFT code, once with HSE06 and twice with dielectric-dependent PBE0, 6 runs (107 atoms): 267 to 460 s each on 16 vCPUs (Intel Xeon).", "melt and quench of the insulator on the channel with PET-MAD, 10 runs (286 atoms): 586 to 2,228 s each on 16 vCPUs (AMD EPYC, Intel Xeon).", "r²SCAN relaxation of the stack in our DFT code, 10 runs (382 atoms): 258 to 573 s each on 16 vCPUs (Intel Xeon)."]}